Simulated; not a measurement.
{"material": "amorphous Sb₂₀Te₄₃Se₃₇", "nominal_atomic_percent": {"Sb": 20.0, "Se": 37.0, "Te": 43.0}, "how_its_cells_were_made": "A learned potential (a NEP) cooled 6 melts of about 100 atoms (starting temperature 1200 K) at 0.7 K/ps, under 0.3 GPa, and another, PET-MAD, annealed them. VASP, in r²SCAN+rVV10 without spin, then relaxed each glass's atoms and volume at 0 K. The melts were cooled under a load, which was chosen to bring six trial glasses near their measured densities. So fast a quench leaves more disorder than a real glass has, and the composition may really crystallise or unmix.", "cell": "Number 2 of 6. One cell's values scatter about the glass's.", "atoms_in_the_cell": {"Sb": 20, "Se": 37, "Te": 43}, "structure": {"method": "A learned potential's quench, last relaxed in r²SCAN+rVV10 by our DFT code.", "cubic_cell_side_angstrom": 14.893, "positions_angstrom": {"Sb": [[4.73, 10.05, 5.09], [9.23, 2.43, 11.78], [12.54, 8.74, 10.16], [7.24, 13.45, 7.98], [5.95, 7.02, 9.7], [8.48, 4.04, 1.57], [7.17, 12.38, 3.62], [9.43, 1.38, 7.69], [5.24, 11.67, 12.9], [14.38, 3.05, 7.39], [5.84, 3.76, 13.23], [11.86, 6.46, 5.52], [7.02, 14.84, 14.39], [3.41, 12.85, 2.74], [3.08, 4.57, 9.45], [9.87, 9.1, 2.2], [8.16, 6.31, 4.55], [11.5, 4.41, 9.16], [0.84, 9.7, 4.31], [9.1, 9.84, 6.32]], "Se": [[9.14, 14.43, 9.52], [8.26, 4.63, 12.83], [0.33, 4.98, 5.46], [11.62, 3.98, 12.09], [6.95, 6.2, 1.73], [10.2, 7.44, 10.68], [9.62, 6.85, 6.81], [7.69, 12.67, 13.0], [14.71, 0.19, 12.25], [5.52, 12.13, 1.43], [13.65, 7.23, 12.13], [2.21, 6.45, 0.43], [11.75, 3.98, 6.43], [8.3, 3.56, 4.11], [3.12, 9.51, 7.03], [11.35, 9.74, 4.9], [12.47, 1.97, 9.24], [3.71, 0.57, 2.23], [6.15, 9.24, 12.09], [3.34, 7.21, 9.87], [0.65, 11.79, 8.46], [4.54, 12.1, 10.41], [7.87, 9.16, 3.8], [14.62, 4.99, 9.14], [10.35, 6.38, 3.11], [1.65, 1.66, 8.59], [6.34, 2.71, 0.81], [5.91, 6.62, 7.1], [8.92, 3.53, 9.16], [4.6, 12.66, 5.35], [9.44, 1.12, 14.42], [14.43, 7.76, 3.15], [14.31, 3.9, 14.24], [5.57, 4.28, 10.2], [3.13, 9.65, 2.98], [7.0, 0.97, 6.88], [8.86, 12.62, 6.01]], "Te": [[2.87, 14.01, 10.98], [14.77, 2.58, 11.16], [13.8, 13.52, 9.22], [13.9, 7.56, 7.74], [13.79, 0.21, 5.4], [1.78, 12.82, 0.2], [1.35, 13.71, 5.62], [3.76, 6.66, 3.92], [14.75, 11.91, 2.74], [8.13, 10.85, 9.8], [10.74, 9.61, 13.82], [9.85, 1.0, 3.62], [1.8, 3.82, 0.35], [8.18, 7.83, 0.17], [2.42, 10.26, 13.98], [12.15, 13.53, 7.01], [11.29, 6.49, 12.77], [6.38, 1.33, 11.86], [13.3, 10.18, 6.58], [4.3, 4.0, 4.45], [9.22, 12.15, 1.55], [0.62, 9.86, 10.31], [3.62, 14.49, 13.56], [10.68, 10.66, 8.59], [2.81, 1.02, 6.4], [13.24, 14.87, 14.34], [12.86, 10.71, 0.95], [14.8, 11.09, 12.65], [12.9, 4.92, 1.2], [13.12, 2.79, 2.88], [5.34, 4.08, 7.05], [2.42, 3.45, 12.1], [7.29, 0.24, 2.96], [2.5, 7.16, 12.86], [5.12, 7.74, 13.83], [2.05, 7.15, 6.12], [11.81, 11.23, 11.91], [10.84, 14.07, 13.29], [14.35, 8.41, 0.7], [6.09, 9.72, 8.23], [1.25, 0.87, 1.53], [11.18, 13.37, 3.02], [0.91, 3.27, 3.6]]}}, "density": {"method": "The volume that VASP's r²SCAN+rVV10 gave after the learned potential's quench.", "known_error": "It was about 4% under the measured density in 32 chalcogenide glasses and films.", "g_per_cm3": 5.45}, "thermal_conductivity": {"method": "Calculated by the harmonic theory of Allen and Feldman, in r²SCAN+rVV10 without spin, by our plane-wave PAW DFT code. That relaxed the cell's atoms again at its volume, to 0.003 eV/Å, and found its force constants by perturbation theory, at 300 eV and Γ. They were interpolated to 4×4×4 wavevectors. The long-ranged forces of the Born charges are left out in this cell, where the filled and empty levels at that k-point, which may be a defect's, lie within 0.5 eV, and the levels there are smeared by 0.05 eV. A mode's diffusivity sums its couplings to the others by the heat flux, and we gave that sum's delta function a Gaussian's standard deviation of 0.29 meV, which is four spacings of the lower half of the modes. The modes have Bose–Einstein statistics, and the structure is frozen at every temperature. Anharmonicity, the long free paths of sound waves, any electrons' heat and a film's interfaces are left out.", "known_error": "It usually reads low, and it failed its check on changes. For about 35 chalcogenide glasses and films at room temperature, it gave a median of about 0.75 of the measured value, and 0.6 to 1.15 for eight in ten. Most bulk selenides read about 0.7, as did Ge₂Sb₂Te₅, the best-measured film, while one laboratory's films and two Te-rich glasses mostly read high. It followed the changes among bulk Ge–Ga–Se glasses, but among like tellurides it did worse than assuming none. Other temperatures are unchecked, and many such glasses soften or crystallise below 600 K.", "cautions": ["Some of these results are doubtful; see the notes after them."], "at_300_k_w_per_m_k": 0.153, "along_x_y_and_z_at_300_k_w_per_m_k": [0.134, 0.17, 0.154], "by_temperature_w_per_m_k": {"100 K": 0.142, "150 K": 0.148, "200 K": 0.151, "250 K": 0.152, "300 K": 0.153, "400 K": 0.153, "500 K": 0.154, "600 K": 0.154}, "notes_on_the_results": {"cautions": ["In this cell, some interpolated modes away from Γ are imaginary, and are left out."]}}, "run_times": ["r²SCAN+rVV10 relaxation, perturbation theory and Allen–Feldman sums in our DFT code (100 atoms): 3,021 s on 16 vCPUs (AMD EPYC)."]}